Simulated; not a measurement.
{"formula": "UPdGa", "space_group": "P-62m", "property": "Bader charges", "method": {"name": "r²SCAN, with Bader's analysis of the density", "program": "our DFT code", "known_error": "In our tests on over 100 crystals, our DFT code's and VASP's mean charges of an element differed by 0.01 e in the median, and by about 0.3 e at most, in perchlorates, where our DFT code's match a calculation with all the electrons."}, "notes": ["Sites are numbered by element in the order of the structure's list, and are given only where an element's atoms differ by 0.05 e or more.", "A Bader charge is not an oxidation state: in a salt it's usually smaller, and in an alloy it also counts how the atoms share the space.", "Our own script averages the atoms' charges, and gives any maximum of the density on a bond between two like atoms of a non-metal or metalloid to those atoms.", "Electrons between the atoms, as in an electride, count as an atom's unless the density has a maximum there.", "The values leave out spin–orbit coupling.", "The remaining notes are on the crystal's structure and ground state.", "A real form can lie above another if it is made at high pressure or temperature. DFT can also misrank two forms, as r²SCAN puts rutile above anatase, and hcp Co above bcc.", "A partly filled 5f shell has several states in r²SCAN, and a calculation can end in one that is up to 0.1 eV per atom above the lowest, with another gap and another ranking of the magnetic orders. In our tests, r²SCAN's volumes for metals with moments on uranium ran from 4% too small to 7% too large.", "DFT can miss strong correlation in the 5f bands of uranium, so the real states at the Fermi level may be quite different.", "r²SCAN can give a metal moments that are too large, or that the real one lacks, and can choose the wrong order."], "caution": "The crystal's structure or ground state is in some doubt; see the notes after the results.", "structure": {"cell": {"a": 7.096, "c": 4.112}, "sites": [["U", "3f", 0.4217, 0, 0], ["Pd", "1a", 0, 0, 0], ["Pd", "2d", "1/3", "2/3", 0.5], ["Ga", "3g", 0.7624, 0, 0.5]], "relaxed_in": "r²SCAN", "starting_structure": "a calculated one from the Materials Project"}, "values": {"mean_charges_e": {"U": 1.4, "Pd": -1.23, "Ga": -0.17}, "charges_of_unlike_sites_e": {"Pd1": -1.1, "Pd2": -1.29}, "mean_basin_volumes_Å3": {"U": 21.5, "Pd": 21.0, "Ga": 17.3}}, "ground_state": {"method": "r²SCAN", "program": "our DFT code", "energy_above_hull_meV_per_atom": 28, "magnetic_order": "antiferromagnetic"}, "notes_on_the_results": {"notes": ["The remaining notes are on the crystal's structure and ground state.", "The crystal lies 28 meV per atom above another structure of this formula, one from Alexandria in space group P6_3/mmc.", "The ground state's moments on uranium are the spins alone, without the orbital moments that spin–orbit coupling brings. The real moments on uranium, and their order, may be quite different, and in many such metals they vanish.", "In its magnetic order, a distortion shifts atoms by up to 0.03 Å, which is averaged out in the structure that is given."]}, "run_times": {"this_property": ["Our DFT code, r²SCAN single point with Bader charges (18 atoms, 288 k-points, spin-polarised): 4.9 min on 16 vCPUs (AMD EPYC)."]}}